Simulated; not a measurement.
{"formula": "KBO2", "space_group": "R-3c", "property": "Bader charges", "method": {"name": "r²SCAN, with Bader's analysis of the density", "program": "our DFT code", "known_error": "In our tests on over 100 crystals, our DFT code's and VASP's mean charges of an element differed by 0.01 e in the median, and by about 0.3 e at most, in perchlorates, where our DFT code's match a calculation with all the electrons."}, "notes": ["Sites are numbered by element in the order of the structure's list, and are given only where an element's atoms differ by 0.05 e or more.", "A Bader charge is not an oxidation state: in a salt it's usually smaller, and in an alloy it also counts how the atoms share the space.", "Our own script averages the atoms' charges, and gives any maximum of the density on a bond between two like atoms of a non-metal or metalloid to those atoms.", "The remaining notes are on the crystal's structure and ground state.", "The gap in r²SCAN is typically 20 to 30% too narrow, by our tests."], "structure": {"cell": {"a": 12.755, "c": 7.241}, "sites": [["K", "18e", 0.4391, 0, 0.25], ["B", "18e", 0.1132, 0, 0.25], ["O", "18e", 0.2163, 0, 0.25], ["O", "18e", 0.8917, 0, 0.25]], "relaxed_in": "r²SCAN", "starting_structure": "a measured one from the Crystallography Open Database"}, "values": {"mean_charges_e": {"K": 0.87, "B": 2.4, "O": -1.63}, "charges_of_unlike_sites_e": {"O1": -1.61, "O2": -1.66}, "mean_basin_volumes_Å3": {"K": 19.0, "B": 1.8, "O": 18.0}}, "ground_state": {"method": "r²SCAN", "program": "our DFT code", "energy_above_hull_meV_per_atom": 0, "magnetic_order": "none"}, "run_times": {"this_property": ["Our DFT code, r²SCAN single point with Bader charges (24 atoms, 5×5×5 k-mesh): 28 s on 4 vCPUs (AMD EPYC)."]}}